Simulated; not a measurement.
{"formula": "RbLi2CeBr6", "space_group": "R-3", "property": "effective masses", "method": {"name": "r²SCAN+U without spin–orbit coupling or phonons, as the bare bands' conductivity masses, averaged over each edge's carriers at 300 K", "program": "The DFT code and BoltzTraP2 26.3.1"}, "notes": ["A carrier's mass is the harmonic mean over directions.", "The distance to the next band is the least at one k-point, among the states within 0.1 eV of the edge.", "A density-of-states mass is that of one band with both spins which would hold as many carriers.", "The moments are held in their order, which a real crystal may have lost at 300 K. Another order, even of nearly the same energy, can halve or double a heavy mass.", "Values are capped at 50 mₑ. A heavier mass is only rough, and the interpolation's noise can make it far too light.", "These masses can depend strongly on the U, and with the same U two codes differed by a quarter in one of our tests. Real carriers in such a crystal may hop as small polarons, which are left out.", "Coordinates of k are in the reciprocal axes of the conventional cell.", "The remaining notes are on the crystal's structure and ground state.", "In our tests on UO₂, CeO₂ and CeF₃, the gap in r²SCAN+U was about 1 to 3 eV too narrow (against the measured gaps in Chen and Kaltsoyannis, J. Phys. Chem. C 126, 11426, 2022; Lukens et al., Chemical Science, 2023; and Itoh et al., Journal of Luminescence, 2009).", "r²SCAN+U can choose the wrong magnetic order, or give one to a crystal that really has none."], "caution": "Some of these results are doubtful; see the notes after them.", "values": {"electron_mass_mₑ": "over 50", "electron_masses_by_direction_mₑ": {"in the ab plane": "over 50", "along c": "over 50"}, "electron_density_of_states_mass_mₑ": 28, "effective_density_of_conduction_states_at_300_K_per_cm3": 3.6e+21, "conduction_bottom_at": "zone-boundary point k = (0.5, 0, 0.5)", "distance_to_the_next_conduction_band_of_its_spin_eV": 0.0, "distance_to_the_conduction_bottom_of_the_other_spin_eV": 0.85, "hole_mass_mₑ": "over 50", "hole_masses_by_direction_mₑ": {"in the ab plane": "over 50", "along c": "over 50"}, "hole_density_of_states_mass_mₑ": 22, "effective_density_of_valence_states_at_300_K_per_cm3": 2.7e+21, "valence_top_at": "zone-boundary point k = (0.5, 0, 0.5)", "distance_to_the_next_valence_band_of_its_spin_eV": 1.48, "distance_to_the_valence_top_of_the_other_spin_eV": 1.46}, "structure": {"cell": {"a": 7.091, "c": 24.856}, "sites": [["Rb", "3a", 0, 0, 0], ["Li", "6c", 0, 0, 0.1707], ["Ce", "3b", 0, 0, 0.5], ["Br", "18f", 0.0003, 0.3472, 0.4369]], "relaxed_in": "r²SCAN+U (U = 1 eV on Ce)", "starting_structure": "a calculated one from the Alexandria database"}, "ground_state": {"method": "r²SCAN+U", "program": "dft", "energy_above_hull_meV_per_atom": 31, "magnetic_order": "ferromagnetic", "kind_of_order_is_decided_in_this_method": false}, "notes_on_the_results": {"notes": ["Electrons, whose edge lies at the zone-boundary point k = (0.5, 0, 0.5): 180 mₑ in the ab plane and 1500 along c, with a harmonic mean of 250. Their density-of-states mass, that of one band with both spins which would hold as many carriers as all their valleys do, is 27.6 mₑ. At the edge's own wavevector, the next band of its spin lies 0.03 eV higher. Among the states within 0.1 eV of the edge, that vertical distance falls to zero. The other spin's edge lies about 0.85 eV higher.", "Holes, whose edge lies at the zone-boundary point k = (0.5, 0, 0.5): 22000 mₑ in the ab plane and over 100000 along c, with a harmonic mean of 32000. Their density-of-states mass, that of one band with both spins which would hold as many carriers as all their valleys do, is 22.5 mₑ. At the edge's own wavevector, the next band of its spin lies 1.59 eV lower. Among the states within 0.1 eV of the edge, that vertical distance falls to about 1.48 eV. The other spin's edge lies about 1.46 eV lower.", "The gap of these bands, 2.14 eV, is well under HSE06's, 4.83, so their edges may be other states than the real ones, or have other shapes.", "The conduction band may be cerium's 4f, which r²SCAN misplaces.", "A check of the slopes at some points suggests that the interpolation makes the electrons about 10% too heavy.", "The remaining notes are on the crystal's structure and ground state.", "The magnetic order is undecided, since the lowest states are too close to rank with confidence. The spins lie 7.1 Å or more apart and hardly couple, so they would be paramagnetic at all but the lowest temperatures."], "on_the_method": {"known_error": "We have no test on magnets or on bands as narrow as its electrons' and holes', whose masses depend strongly on the functional and the U, and whose real carriers often hop as small polarons."}}, "run_times": {"this_property": ["r²SCAN+U single point with band energies, 5 runs (10 atoms, 128 k-points, spin-polarised): from 18 s (bands at 24 k-points) to 59 s (bands at 320 k-points) on 16 vCPUs, summing to 2.8 min.", "BoltzTraP2, band interpolation and Boltzmann transport (10 atoms, 4 bands, 35 irreducible k-points): 3 s on 4 vCPUs (AMD EPYC).", "Together these used 44 vCPU-minutes."]}}